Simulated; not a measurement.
{"formula": "V3PtC", "space_group": "Pm-3m", "property": "orbital make-up of the electronic states", "method": {"name": "r²SCAN, with Löwdin's projections of the states", "program": "our DFT code", "known_error": "In our tests on 61 crystals, our DFT code and VASP agreed within 0.05 eV on a centre and 1 point on a share nine times in ten, but another choice of orbitals often changes a share by 10 to 60% of itself, and typically moves a centre by 0.1 eV, or by 0.3 for an early metal's d and 0.7 for a metal's p."}, "notes": ["Our DFT code projects the states on free atoms' orbitals, made orthogonal by Löwdin's method, and our own script averages over energy, so counts and shares are approximate.", "A shell's centre is the mean energy of the middle 80% of its filled states, over all its element's atoms, and its marks are the means around their 10% and 90% points. Its count includes its share of the bonds, so a formally empty shell has one too.", "Energies are from the Fermi level, and states are counted down to −12 eV, or −17 for V 3d and C 2p. A shell may have gaps between its marks, so its centre is a mean and needn't be a level. Weight in a distant band can pull a mark far out, and the centre too.", "Densities of states are of both spins, and are converged to about 5%, except beside narrow peaks and in dips. Those at the Fermi level are averaged over about 0.1 eV, so beside a steep edge they take in its tail.", "The rest of the states lies in shells that aren't named, such as most elements' outer s, or in no orbital, as between the atoms. Most metals' empty p shells aren't projected on, so their neighbours' counts and shares take in part of that weight.", "These states are calculated without spin–orbit coupling, which would split Pt 5d.", "The remaining notes are on the crystal's structure and ground state.", "r²SCAN can give a metal moments that are too large, or that the real one lacks, and can choose the wrong order."], "caution": "The crystal's structure or ground state is in some doubt; see the notes after the results.", "structure": {"cell": {"a": 3.963}, "sites": [["V", "3c", 0, 0.5, 0.5], ["Pt", "1a", 0, 0, 0], ["C", "1b", 0.5, 0.5, 0.5]], "relaxed_in": "r²SCAN", "starting_structure": "a calculated one from the Alexandria database"}, "values": {"filled_shells": {"V 3d": {"electrons_per_atom": 3.8, "centre_eV": -2.24, "lower_mark_eV": -5.5, "upper_mark_eV": -0.5}, "Pt 5d": {"electrons_per_atom": 8.9, "centre_eV": -3.74, "lower_mark_eV": -4.8, "upper_mark_eV": -2.0}, "C 2p": {"electrons_per_atom": 3.4, "centre_eV": -4.45, "lower_mark_eV": -6.3, "upper_mark_eV": -2.4}}, "states_at_the_fermi_level_per_eV_per_atom": 0.57, "mean_states_per_eV_per_atom_in_ranges_from_the_fermi_level": {"−1.5 to 0 eV": 0.97, "−0.3 to 0 eV": 0.44, "0 to 0.3 eV": 0.62, "0 to 1.5 eV": 0.94}, "shares_at_the_fermi_level_percent": {"V 3d": 82, "Pt 5d": 11, "C 2p": 2, "the rest": 6}, "states_at_the_fermi_level_per_eV_per_atom_of_its_element": {"V 3d": 0.78, "Pt 5d": 0.3, "C 2p": 0.044}}, "ground_state": {"method": "r²SCAN", "program": "our DFT code", "energy_above_hull_meV_per_atom": 70, "magnetic_order": "antiferromagnetic"}, "notes_on_the_results": {"notes": ["Within 1.5 eV of the Fermi level the density of states, per eV and atom and averaged over about 0.1 eV, is highest (1.54) at +1.05 eV. Within 1.5 eV of the Fermi level it is lowest (0.40) at −0.20 eV.", "The remaining notes are on the crystal's structure and ground state.", "In its magnetic order, a distortion shifts atoms by up to 0.02 Å, which is averaged out in the structure that is given."]}, "run_times": {"this_property": ["Our DFT code, r²SCAN single point with density of states (10 atoms, 405 k-points, 2,601-point k-mesh for the density of states, spin-polarised): 30 s on 16 vCPUs (AMD EPYC)."]}}